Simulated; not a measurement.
{"film": "ScSi", "face": "ScSi(010)", "precursor": "ScBr3", "co_reactants": ["SiH4"], "about": "A calculated cycle of thermal atomic layer deposition (ALD), in growth on one face of the film itself, so it says nothing of nucleation on another material. Its values are calculated, and use a measurement only where they say so. The precursor and the process may never have been tried, and volatility wasn't calculated. * marks an adsorbed species, (g) a gas and (s) a solid. Formulas show which atoms are joined, and no multiple bonds.", "caveat": "In rev-vdW-DF2's tests of this slab with Cl, CO and an adatom, a finer k-mesh than the energies' moved an energy of adsorption by up to 0.01 eV (0.6%), a wider cell (where the site was the same) by 0.007 eV (0.3%), and more held layers by 0.02 eV (1.1%), where the percentages are of those energies' mean size. Its low work function can bring the program's warning of density in the vacuum, but 7.5 Å more vacuum moved the energies of HN(CH₃)₂, CH₃ and Br by at most 0.001 eV (0.1% of their binding).", "series": ["Thermal ALD on ScSi(010) with SiH4, in which the metal's precursor changes", "Thermal ALD on ScSi(010) from ScBr3, in which the co-reactant changes", "Thermal ALD from ScBr3 and SiH4, in which the film or its face changes"], "conditions": "ScBr3 at 10 Pa for 2 s, then SiH4 at 100 Pa for 10 s, each followed by 5 s in vacuum. Single ScBr3 units are in equilibrium with larger molecules, which are taken to land as such units with no barrier.", "method": {"slab": "The slab was cut from the crystal at rev-vdW-DF2's lattice (a = 3.975, b = 9.870, c = 3.658 Å), and is 7.6 Å thick, with its lowest 50% of atoms held and Sc and Si outermost. In rev-vdW-DF2 it had the lowest surface energy of 26 endings of 9 low-index faces that aren't polar, each in its smallest cell, at chemical potentials midway between those of the film's equilibria with its two neighbouring solids.", "dft": "Plane-wave PAW DFT in our DFT code. Each adsorbed fragment and each step was calculated alone on a slab about 11 to 14 Å wide. Learned potentials proposed poses and paths, and rev-vdW-DF2 gave the structures and the adsorbates' harmonic vibrations. r²SCAN+rVV10, optB88-vdW and RPBE are single points on those. optB88-vdW is close kin to rev-vdW-DF2, so their agreement shows little. RPBE has no dispersion, and can leave a molecule unbound on those structures, which acts as a false barrier to its landing, so its kinetics means little for bulky precursors.", "network": "The steps were listed by rule: the loss of each ligand, the scissions of small fragments, chosen transfers of H and of ligands, and the ways to volatile products. A step outside that list may be faster. A metal complex or silane that any of our cycles doses is taken only in the pose in which it lands, even where a step makes it on the face. Some have a form that is lower by 0.2 to about 2 eV, so such a step can be far too slow.", "rates": "Harmonic transition-state theory, on the adsorbates' own modes less a saddle's lowest, with those under 50 cm⁻¹ raised to that, and ideal gases with their full entropy. There's no tunnelling, and equivalent paths count once. Diffusion and a molecule's landing in its adsorbed state are assumed to have no barrier. An atom joins or leaves a solid, with no barrier, as a bare adatom. On a flat face a lone one usually lies well above the solid, so the last ligand may leave more easily at a real step or island. A metal atom can also do so with one of the face's O, as at a kink, and in a further run with one halogen. Either can give etching, which may or may not be real. Where DFT's layers of a compound film's own elements, or of Al or Zn, gather into islands, atoms also pass straight between those and the solids, which can speed etching as well as growth, though a step's values are a lone adatom's. Other atoms first have to leave theirs.", "simulation": "Our own mean-field rate equations, with 15 sites a nm² and nothing fitted to measurements, ran from the clean face for up to 100 cycles. Residues can go on building up for thousands, so even a growth that isn't marked as still changing may later fall, or stop. By-products never return, one with a metal, Si or B but no C or H leaves no faster than its vapour pressure in that functional allows (where it isn't also a reactant, and the calculated solids and 100 Pa of O2 can make it up; RPBE's is often many powers of ten above the others', and can give false etching), and the face keeps its structure. In a cycle, residues stay on top and block the face, and a solid that their chemical potentials favour is only noted. The precursor was also run by itself, on the steps that all its cycles on this face share, and once more with its metal's carbides, nitrides, oxides and phosphides free to grow and one atomic layer of the film within reach. Any carbon of its own can also become graphite, with no barrier, in a third such run, and in no other. In those three its own O, and its N except on a nitride, are crowded as its other fragments are. No other solid has a surface of its own, so the model can miss the growth of an oxide that ends a real window. The cycles ended sooner only where they repeated exactly, or were very slow to integrate. Any others are marked as still changing if their deposit varied by over 5% plus 0.005 atoms a nm² in the last 30, unless they swing. A swing's mean can depend on the time steps. The metal and each calculated compound of the film's two elements can grow, with no barrier to nucleation or to mixing, though a bare metal atom reaches a compound only through its pure solid, and one atomic layer of the earlier film can react in each cycle, or in the whole of a reactant's run by itself. Many windows rest on that depth. Si or B that nothing takes up stays adsorbed, so its dose limits itself by assumption. Bare foreign adatoms that are under 1e-20 a site name no solid, unless the face also holds islands of them, or bare carbon chains.", "crowding": "A fragment's binding weakens as in DFT's layers of it, or of one with the same two or more atoms other than H, and steeply beyond the densest, which a small cell can make too sharp for a large ligand. Any other, and NH3, is raised by the layer's spreading pressure times its van der Waals footprint, and if it's volatile by at most its binding. Any attraction in DFT's layers is left out, unless single atoms gather into islands. A gas with a calculated vapour pressure counts as volatile above 1e-4 Pa, a sharp switch that can itself start or stop the growth. Only this cycle's own layers lend their curves, so another cycle on this face may crowd the same fragment differently. A molecule that may lie on top of the layer takes almost no room, so one that evaporates slowly can pile up past a layer. A metal complex's saddle is raised as its reactants are, and any other by the mean of its two sides. There are no hydrogen bonds between unlike species, so NH3 and H2O are hindered too much. In 5678 of our rev-vdW-DF2 calculations of a fragment or a saddle in a layer of another, made after this rule was chosen, the mean rise was 0.52 eV, and 0.80 eV by this rule, whose mean error was 0.50 eV (77% of the rises' mean size). 40% of those layers were of O, CO, Cl or F, and 75% on pure metals. A full layer can jam, since a step's products need their whole size in it, which can give a false lack of growth. Growth can be very sensitive to those sizes: making one residue 7% smaller cut one cycle's a hundredfold, and giving fragments that differ only in H their own sizes, in place of one, moved some onsets by over 200 K, in several functionals alike. The model also assumes that H crowds only H, that bare metal atoms crowd only each other, that a co-reactant's own O, N, halogen, Si, B, Al or Zn species crowd only each other (but for O beside a halide or oxide precursor), and that all the rest crowd each other. In DFT's layers those groups do crowd each other. The assumption stands in for a real layer's defects and for reactions on top of it, so the groups' amounts can add up to more than a real face holds. One further run has a single group."}, "checks_against_measurements": ["This model missed our pass mark against published processes (70% of each outcome right, and temperatures within 50 K, better than guessing their median and 75% in order). So did an earlier version, whose cases guided its changes. It ran at its own doses, on flat faces, and is fitted to no case, but wasn't built blind to any. Growth counted, self-limited or not, at any temperature that the paper tried, unless one foreign solid stayed favoured. The figures are rev-vdW-DF2's. Its new cases are too few for a pass. Of 6 processes that grew the metal, it grew it in 3, but all of those are just old cases with one more dose. In 6 that grew an oxide or a nitride, it grew no metal, but nothing else either. For 7 precursors, its temperatures of decomposition were a mean 219 K from the published ones (42% of the absolute temperature; +162 K with its sign), or 120 K (23%; +40 K) if their carbon can become graphite, against 85 K for guessing their median. Many of the published ones are only upper bounds, and one is disputed. On the old cases, which are no test of the changes, it grew the metal in 19 of the 24 that did (RPBE in 4, and rev-vdW-DF2 in 2 if every adsorbate crowds every other), and wrongly in 3 of the 11 that didn't. It was off by 78 K (16%; +58 K) in 18 lowest reported temperatures of growth, against 47 K for guessing, and by 267 K (50%; +255 K) in 8 of decomposition, or 126 K (24%; +37 K) with graphite, against 86 K. Temperatures outside 50 to 650 °C count as those ends, and without graphite 9 of the 15 precursors didn't decompose below 650 °C. Most of the processes that grew the metal burn the ligands of Ru, Rh or Ir, and none confirms the model's growth from a chloride, or of a silicide or an aluminide.", "The model also missed our pass mark on published processes for Co, Cu, Ni, Pt, W and four nitrides, with no silicide or aluminide among them. They were listed beforehand, but the model was then changed after runs on closely related cycles, and a few weren't calculated. In rev-vdW-DF2 it grew the metal in 13 of 15 that did (7 if every adsorbate crowds every other, and 4 in RPBE), though two of those were only a Cu precursor's own decomposition. The count stayed at 13 until more of nitrogen's steps were added, which made it 14, but that came after these results had been seen, so the gain is no test. It grew the metal in just 2 of 12 more that had been set aside as poorer tests. It grew a conducting nitride in 2 of 10 that did, and only from 450 °C. Of 28 that gave an oxide, another nitride or nothing, it wrongly grew the conductor in 11 (4 with that crowding), and nothing in 14. With O₂ or O₃ as the only co-reactant, all 12 processes of Co, Cu, Ni and W really gave oxides, but it gave the metal in 7. It was off by a mean 122 K (23% of the absolute temperature; +89 K with its sign) in 11 lowest reported temperatures of growth, most of all on the nitrides, against 79 K for guessing their median. In 11 temperatures of decomposition, many only bounds and none on Cu or Ni, it was off by 264 K (51%; +264 K), or 135 K (26%; +84 K) with graphite, against 66 K. Those figures count as 650 °C the 2 that didn't grow below that, and the 7 that didn't decompose (1 with graphite).", "Against the tabulated enthalpies of 26 whole reactions of 12 precursors (halides, carbonyls and RuO₄), for each molecule of precursor, the mean absolute error was 1.57 eV (47% of the mean size) in rev-vdW-DF2, 1.59 (47%) in r²SCAN+rVV10, 1.94 (57%) in optB88-vdW and 1.76 (52%) in RPBE. Every one was too far uphill in every method, so the methods' spread doesn't show this error. VASP repeated three of them in all but RPBE, and was a further 0.05 to 0.36 eV uphill (2% to 13% of the error). In rev-vdW-DF2, 93 differences between them of over 0.3 eV (5.1 on average) were 15% off, and 95% had the right sign. So rev-vdW-DF2 missed our pass mark (0.5 eV and 15%). For 3 that burn two precursors' ligands, the mean absolute error was 5.53 eV (8.9% of the mean size) in rev-vdW-DF2, 4.46 (7.1%) in r²SCAN+rVV10, 5.67 (9.1%) in optB88-vdW and 4.88 (7.8%) in RPBE. So rev-vdW-DF2 missed our pass mark (the same).", "Against 15 barriers of small molecules on Ru, Rh, Ir and NiAl, derived from measurements (three are those of functionals that match molecular beams, one of them RPBE), the mean absolute error was 0.41 eV (46% of the mean size) in rev-vdW-DF2, 0.50 (55%) in r²SCAN+rVV10, 0.35 (39%) in optB88-vdW and 0.16 (18%) in RPBE. On average rev-vdW-DF2 put the 7 from the gas 0.56 eV (77%) too low, the 5 splittings on the surface 0.29 eV (31%) too low and the 3 recombinations 0.28 eV (22%) too high. In rev-vdW-DF2, 29 differences between them of over 0.2 eV (0.87 on average) were 58% off, and 86% had the right sign. So rev-vdW-DF2 missed our pass mark (0.2 eV and 25%, with differences under 50% off and 85% right in sign). RPBE met it. Trends between faces are barely tested. No measured case had a halogen, a precursor or a large ligand, or was on Mo or a silicide.", "Against 9 binding energies of H, O and small molecules on Ru, Rh and Ir, derived from measurements, the mean absolute error was 0.33 eV (29% of the mean size) in rev-vdW-DF2, 0.49 (43%) in r²SCAN+rVV10, 0.33 (29%) in optB88-vdW and 0.29 (25%) in RPBE. In rev-vdW-DF2, all of them were too strong. RPBE's error is mostly that of NH₃ and two alkanes, which it binds too weakly or not at all. In rev-vdW-DF2, 7 differences between them of over 0.2 eV (0.61 on average) were 25% off, and 100% had the right sign. So rev-vdW-DF2 missed our pass mark (0.2 eV and 25%, with differences under 50% off and 85% right in sign). Trends between faces are barely tested. No measured case had a halogen, a precursor or a large ligand, or was on Mo or a compound."], "this_network": {"fragments": 24, "steps": {"with a saddle": 15, "with no saddle on their lowest proposed path": 6, "with an estimated top": 4, "dropped, since a fragment of theirs falls apart by itself": 8}, "layers": 6}, "how_steps_are_given": "Each functional's list is the reaction energy and the barrier (electronic, in eV), and log10 of the rate constant per second at 200, 300 and 400 °C. All are for the bare face, and count from reactants that lie apart, so crowding changes them. A rate is the constant times each reactant's coverage, and a landing's is for one site at its dose's pressure. The bonds and the prefactor are rev-vdW-DF2's, and the prefactor goes with the electronic barrier at 300 °C. The lists of fastest steps rank only scissions, chosen transfers and desorption, and not additions or most other reverse steps, which may be faster.", "cycle": {"simulation": "rev-vdW-DF2's at 525 °C", "outcome": "self-limited growth", "its last cycle's balance for each Sc atom, to two figures, without traces but with side reactions, which an endless supply of gas can make huge": "0.37 [ScBr3]2(g) + 0.26 ScBr3(g) + 4 SiH4(g) → ScSi(s) + 3 SiH3Br(g) + 3.5 H2(g)", "route": "One closed route along that cycle's net flows, for one unit of ScSi. Others run beside it, so its net reaction needn't be the balance.", "net": {"reaction": "1/2 [ScBr3]2(g) + 4 SiH4(g) → ScSi(s) + 3 SiH3Br(g) + 7/2 H2(g)", "electronic energy, and free energy at 200, 300 and 400 °C with each gas at 1 bar, in eV": {"rev-vdW-DF2": [1.19, 0.06, -0.16, -0.38], "r²SCAN+rVV10": [1.37, 0.24, 0.02, -0.2], "optB88-vdW": [1.46, 0.33, 0.11, -0.11], "RPBE": [1.54, 0.41, 0.19, -0.03]}, "agreement": "The functionals disagree on the sign at 300 °C, where they differ by up to 0.35 eV, or 292% of its mean size.", "by_other_methods": {"about": "Enthalpy at 298 K, partly from measurement. The gases and the solid's free atoms are in each method, in Gaussians, with rev-vdW-DF2's vibrations. The atoms condense by their elements' measured enthalpies of sublimation (CRC Handbook, 2000), and a compound forms from its elements in rev-vdW-DF2. It has no spin–orbit coupling, whose lowering of a heavy atom would put deposition further downhill. No rate or simulation uses it. Against the tabulated enthalpies of 12 reductions of gaseous halides and oxides by H₂, the mean absolute error was 0.46 eV (20% of the mean size) in ωB97M-V, 0.55 (23%) in ωB97M(2) and 0.35 (15%) in CCSD(T). So ωB97M-V missed our pass mark (0.5 eV and 15%). On the 26 reactions by which the slabs' methods were checked, the mean absolute error was 0.72 eV (21% of the mean size) in ωB97M-V, 0.85 (25%) in ωB97M(2) and 0.32 (9.4%) in CCSD(T). On the 3 that burn ligands, the mean absolute error was 1.68 eV (2.7% of the mean size) in ωB97M-V, 1.68 (2.7%) in ωB97M(2) and 0.32 (2.1%) in CCSD(T) (on the 1 that gave a value). No scored case had Rh or Ir.", "enthalpy_at_25_°C_eV": {"CCSD(T)": 1.24, "ωB97M-V": 0.97, "ωB97M(2)": 1.16}}}, "doses": [{"dose": "ScBr3", "sum": "1/2 [ScBr3]2(g) → ScBr3*", "steps": [{"step": "[ScBr3]2(g) → 2 ScBr3*", "times": "1/2", "rev-vdW-DF2": [-6.17, 0.0, 3.5, 3.5, 3.3], "r²SCAN+rVV10": [-6.48, 0.0, 3.5, 3.5, 3.4], "optB88-vdW": [-6.36, 0.0, 3.5, 3.5, 3.4], "RPBE": [-4.2, 0.0, 3.5, 2.8, 1.2]}]}, {"dose": "SiH4", "sum": "ScBr3* + 4 SiH4(g) → ScSi(s) + 3 SiH3Br(g) + 7/2 H2(g)", "steps": [{"step": "ScBr3* → ScBr2* + Br*", "rev-vdW-DF2": [0.56, 0.7, 5.4, 6.7, 7.6], "r²SCAN+rVV10": [0.43, 0.64, 6.0, 7.2, 8.0], "optB88-vdW": [0.53, 0.66, 5.8, 7.0, 7.9], "RPBE": [0.36, 0.61, 6.4, 7.5, 8.3], "bonds_at_the_saddle": "Sc–Br 3.67 Å", "log10_prefactor": 12.8}, {"step": "ScBr2* → ScBr* + Br*", "rev-vdW-DF2": [0.72, 1.13, 0.5, 2.6, 4.1], "r²SCAN+rVV10": [0.77, 1.23, -0.5, 1.7, 3.4], "optB88-vdW": [0.72, 1.13, 0.5, 2.6, 4.1], "RPBE": [0.68, 1.15, 0.3, 2.4, 4.0], "bonds_at_the_saddle": "Sc–Br 4.26 Å", "log10_prefactor": 12.6}, {"step": "SiH4(g) → SiH4*", "times": "4", "rev-vdW-DF2": [-1.08, 0.0, 5.2, 5.1, 5.1], "r²SCAN+rVV10": [-1.17, 0.0, 5.2, 5.1, 5.1], "optB88-vdW": [-1.11, 0.0, 5.2, 5.1, 5.1], "RPBE": [-0.63, 0.0, 5.2, 5.1, 5.1]}, {"step": "ScBr* → Sc* + Br*", "rev-vdW-DF2": [0.48, 0.59, 6.4, 7.4, 8.2], "r²SCAN+rVV10": [0.64, 0.69, 5.2, 6.5, 7.4], "optB88-vdW": [0.48, 0.58, 6.4, 7.5, 8.2], "RPBE": [0.49, 0.61, 6.1, 7.2, 8.0], "bonds_at_the_saddle": "Sc–Br 3.69 Å", "log10_prefactor": 12.6}, {"step": "SiH4* → SiH3* + H*", "times": "4", "rev-vdW-DF2": [-0.27, 0.28, 10.5, 11.0, 11.2], "r²SCAN+rVV10": [-0.27, 0.33, 10.0, 10.5, 10.8], "optB88-vdW": [-0.31, 0.3, 10.3, 10.7, 11.1], "RPBE": [-0.31, 0.31, 10.3, 10.7, 11.0], "bonds_at_the_saddle": "Si–H 2.06 Å", "log10_prefactor": 13.4}, {"step": "SiH3* → SiH2* + H*", "rev-vdW-DF2": [-0.17, 0.23, 10.7, 10.9, 11.1], "r²SCAN+rVV10": [-0.18, 0.24, 10.5, 10.8, 11.0], "optB88-vdW": [-0.1, 0.31, 9.8, 10.2, 10.5], "RPBE": [-0.03, 0.41, 8.7, 9.3, 9.7], "bonds_at_the_saddle": "Si–H 1.97 Å", "log10_prefactor": 12.9}, {"step": "SiH2* → SiH* + H*", "rev-vdW-DF2": [-0.46, 0.2, 11.2, 11.6, 11.8], "r²SCAN+rVV10": [-0.52, 0.22, 11.0, 11.4, 11.7], "optB88-vdW": [-0.5, 0.22, 11.1, 11.5, 11.7], "RPBE": [-0.5, 0.22, 11.0, 11.4, 11.7], "bonds_at_the_saddle": "Si–H 2.05 Å", "log10_prefactor": 13.3}, {"step": "SiH3* + Br* → SiH3Br*, with no saddle by assumption", "times": "3", "note": "Many starts of SiH3Br* fell apart as they relaxed on the learned potential PET-MAD, so the simulation lets it split and rejoin with no saddle, beside any path that has one. DFT didn't test that.", "reaction_energy_eV": {"rev-vdW-DF2": 1.2, "r²SCAN+rVV10": 1.32, "optB88-vdW": 1.29, "RPBE": 1.4}}, {"step": "SiH3Br* → SiH3Br(g)", "times": "3", "rev-vdW-DF2": [1.71, 1.71, -2.0, 1.1, 3.3], "r²SCAN+rVV10": [1.76, 1.76, -2.6, 0.7, 2.9], "optB88-vdW": [1.74, 1.74, -2.4, 0.8, 3.1], "RPBE": [0.94, 0.94, 6.2, 7.9, 9.1], "log10_prefactor": 16.2}, {"step": "SiH* → Si* + H*", "rev-vdW-DF2": [-0.17, 0.4, 9.0, 9.7, 10.2], "r²SCAN+rVV10": [-0.24, 0.42, 8.8, 9.5, 10.1], "optB88-vdW": [-0.21, 0.41, 8.9, 9.6, 10.1], "RPBE": [-0.25, 0.41, 8.9, 9.6, 10.2], "bonds_at_the_saddle": "Si–H 2.40 Å", "log10_prefactor": 13.2}, {"step": "2 H* → H2*", "times": "7/2", "rev-vdW-DF2": [0.55, 1.13, 2.1, 4.2, 5.7], "r²SCAN+rVV10": [0.62, 1.21, 1.3, 3.5, 5.1], "optB88-vdW": [0.6, 1.19, 1.5, 3.7, 5.2], "RPBE": [0.55, 1.19, 1.5, 3.7, 5.2], "bonds_at_the_saddle": "H–H 1.36 Å", "log10_prefactor": 14.1}, {"step": "H2* → H2(g)", "times": "7/2", "rev-vdW-DF2": [0.22, 0.22, 11.9, 12.1, 12.3], "r²SCAN+rVV10": [0.24, 0.24, 11.7, 11.9, 12.1], "optB88-vdW": [0.22, 0.22, 11.8, 12.1, 12.2], "RPBE": [0.05, 0.05, 13.0, 13.1, 13.1], "log10_prefactor": 14.0}, {"step": "Sc* → Sc(s)", "reaction_energy_eV": {"rev-vdW-DF2": -1.38, "r²SCAN+rVV10": -1.45, "optB88-vdW": -1.35, "RPBE": -1.39}}, {"step": "Sc(s) + Si* → ScSi(s)", "reaction_energy_eV": {"rev-vdW-DF2": -1.31, "r²SCAN+rVV10": -1.31, "optB88-vdW": -1.24, "RPBE": -1.1}}]}]}, "competing_reactions": {"fastest_steps_of_each_reactant_and_ligand": {"ScBr3*": [{"step": "ScBr3* → ScBr2* + Br*", "values": "as above"}, {"step": "ScBr3* + Si* → ScBr2* + SiBr*", "rev-vdW-DF2": [1.63, 1.71, -5.4, -2.2, 0.0], "r²SCAN+rVV10": [1.72, 1.89, -7.3, -3.8, -1.3], "optB88-vdW": [1.63, 1.71, -5.4, -2.2, 0.1], "RPBE": [1.62, 1.84, -6.8, -3.3, -0.9], "bonds_at_the_saddle": "Sc–Br 3.93 Å, Br–Si 2.83 Å", "log10_prefactor": 12.9}, {"step": "ScBr3* + SiH3* → ScBr2* + SiH3Br*", "note": "Its lowest proposed path only rose, with no saddle, so the barrier is a lower bound for that path.", "rev-vdW-DF2": [1.76, 2.0, -9.4, -5.7, -3.1], "r²SCAN+rVV10": [1.75, 2.05, -9.9, -6.1, -3.4], "optB88-vdW": [1.82, 2.04, -9.8, -6.0, -3.4], "RPBE": [1.76, 2.14, -10.8, -6.8, -4.1], "log10_prefactor": 11.9}, {"step": "ScBr3* → ScBr3(g)", "rev-vdW-DF2": [4.05, 4.05, -24.6, -17.3, -12.2], "r²SCAN+rVV10": [4.27, 4.27, -27.0, -19.2, -13.8], "optB88-vdW": [4.17, 4.17, -25.9, -18.4, -13.1], "RPBE": [2.83, 2.83, -11.7, -6.6, -3.1], "log10_prefactor": 18.3}], "SiH4*": [{"step": "SiH4* → SiH3* + H*", "values": "as above"}, {"step": "SiH4* → SiH4(g)", "rev-vdW-DF2": [1.08, 1.08, 4.1, 6.0, 7.4], "r²SCAN+rVV10": [1.17, 1.17, 3.1, 5.2, 6.7], "optB88-vdW": [1.11, 1.11, 3.8, 5.8, 7.2], "RPBE": [0.63, 0.63, 8.9, 10.0, 10.8], "log10_prefactor": 15.6}, {"step": "SiH4* + Br* → SiH3* + HBr*", "rev-vdW-DF2": [2.32, 2.39, -11.5, -7.2, -4.2], "r²SCAN+rVV10": [2.54, 2.61, -13.8, -9.1, -5.8], "optB88-vdW": [2.39, 2.56, -13.3, -8.7, -5.5], "RPBE": [2.33, 2.63, -14.0, -9.3, -6.0], "bonds_at_the_saddle": "Si–H 3.18 Å, H–Br 1.48 Å", "log10_prefactor": 13.8}]}, "the_precursor_alone": {"about": "One dose and purge of the precursor on the clean face at 400 °C, in rev-vdW-DF2's simulation.", "gases_given_off_less_taken_up_per_nm2": {"[ScBr3]2(g)": -1.1, "ScBr3(g)": -0.3}, "left_on_each_nm2": {"ScBr3*": 2.6}, "one_of_its_routes": "[ScBr3]2(g) → 2 ScBr3*", "steps": [{"step": "[ScBr3]2(g) → 2 ScBr3*", "values": "as above"}]}, "by_thermodynamics": {"about": "Each reactant's most favourable overall reaction by itself or with the film, whatever its rate, among the calculated solids and this network's gases, by rev-vdW-DF2's free energy at 300 °C.", "ScBr3": {"reaction": "[ScBr3]2(g) → 2 ScBr3(s)", "electronic energy, and free energy at 200, 300 and 400 °C with each gas at 1 bar, in eV": {"rev-vdW-DF2": [-2.66, -1.45, -1.22, -0.98], "r²SCAN+rVV10": [-3.05, -1.84, -1.6, -1.37], "optB88-vdW": [-3.05, -1.84, -1.6, -1.37], "RPBE": [-0.47, 0.73, 0.97, 1.2]}, "agreement": "The functionals disagree on the sign at 300 °C, where they differ by up to 2.57 eV, or 191% of its mean size."}, "SiH4": {"reaction": "SiH4(g) → Si(s) + 2 H2(g)", "electronic energy, and free energy at 200, 300 and 400 °C with each gas at 1 bar, in eV": {"rev-vdW-DF2": [-0.24, -0.74, -0.84, -0.94], "r²SCAN+rVV10": [-0.18, -0.69, -0.78, -0.88], "optB88-vdW": [-0.2, -0.7, -0.8, -0.9], "RPBE": [0.0, -0.51, -0.6, -0.7]}, "agreement": "The functionals agree on the sign at 300 °C, where they differ by up to 0.24 eV, or 32% of its mean size."}}, "decomposition_in_the_gas": {"method": "Single points in Gaussian bases in our DFT code, on PBE0-D3(BJ) structures, for the single steps that a search with the learned potential OrbMol-v2 found likeliest. Saddles have transition-state theory's rates, and bonds that break without one a ceiling, from rejoining at every collision. The rates are for 10 Pa of the vapour in 100 Pa of N2, and are forward ones alone, so less is lost where the products rejoin. Surfaces, chains and routes of several steps aren't counted, and can be far faster. Against 5 measured rates of silanes' and aluminium alkyls' eliminations at high pressure, the rates were off by a mean factor of 18.1 in ωB97M-V, 19.8 in PBE0-D3(BJ) and 86.0 in r²SCAN-D4. As free-energy barriers, in ωB97M-V, 8 differences between them of over 0.2 eV (0.68 on average) were 29% off, and 100% had the right sign. So ωB97M-V missed our pass mark (tenfold, with differences under 50% off and 85% right in sign). No transition metal's rate was checked, nor the slowing at low pressure. These rates aren't in the simulation.", "ScBr3": {"fastest_at_400_°C": "ScBr3 → ScBr2 + Br", "doubts": ["Some of these results are doubtful; see the notes after them."], "log10 of the calculated channels' forward rate per second at 200, 300 and 400 °C": {"ωB97M-V": [-34.6, -25.2, -18.7], "PBE0-D3(BJ)": [-36.3, -26.6, -19.9], "r²SCAN-D4": [-37.4, -27.5, -20.7], "ωB97M(2)": [-37.2, -27.4, -20.6], "CCSD(T)": [-40.9, -30.4, -23.1]}, "notes_on_the_results": {"doubts": ["These are the rates of the route through single ScBr3 alone, and neither the vapour's rate nor a ceiling on it: at 300 °C it's mostly oligomers, which may decompose far faster by themselves.", "The splitting of Sc2Br6 isn't counted as decomposition. In ωB97M-V, under 0.1% of the formula units in 10 Pa are single ScBr3 at 100 °C, and 17.3% at 400 °C. The total lacks their reactions with each other, and the oligomers' own channels."]}}, "SiH4": {"fastest_at_400_°C": "SiH4 → SiH2 + H2", "doubts": ["This molecule is one of the check's. At 837 °C and high pressure, ωB97M-V's rate for single molecules is 7.4 times too slow."], "log10 of the calculated channels' forward rate per second at 200, 300 and 400 °C": {"ωB97M-V": [-13.9, -9.4, -6.3], "PBE0-D3(BJ)": [-14.8, -10.2, -6.9], "r²SCAN-D4": [-15.2, -10.5, -7.2], "ωB97M(2)": [-14.9, -10.2, -7.0], "CCSD(T)": [-14.4, -9.8, -6.7]}}}}, "simulated_growth": {"about": "Simulated every 25 °C. Growth is the metal's atoms a nm² in the last cycle, and counts from 0.15. It's unlimited, as in chemical vapour deposition, if it's over 30 or if a dose of the precursor by itself still deposits over a quarter as much after 200 to 1,900 s of it, on the shared steps, which lack any traps or routes that this cycle's add. That deposit may then still be changing, by tenfold or more. What one reactant deposits otherwise is named at about that share, and etching is a net loss of the metal. Such rates assume an endless supply of gas. Self-limited growth needn't be saturated, since the cycle may clear the residues that stop a reactant by itself. A window is where growth is self-limited, the metal's share of the deposit is within 9 at.% of the film's, the precursor doesn't go on depositing with its residues, and no foreign solid is named. One is named only if it's favoured at the end of every dose (in unlimited growth, of the precursor's), among the elements and the incomplete set of compounds, nearly all binary, that were calculated. The face also has to hold over one atom a nm² of each of its foreign elements, even if only in whole ligands, so a solid may be favoured within a window too. Of several, the one that gains most for each of its atoms is named, though another may be more stable. All four functionals put every checked deposition from a halide, a carbonyl or RuO4 too far uphill, by about half of its enthalpy's mean size, so a lack of growth, or etching, may be false even where they agree.", "doubt": "In rev-vdW-DF2 ScBr3's dose is over 10,000 times its vapour pressure at 50 to 325 °C, so it would probably just condense there. The model doesn't let it, so any growth there may be false.", "rev-vdW-DF2": {"°C": [100, 150, 200, 250, 300, 350, 400], "Sc in a cycle": [0, 0, 0, 0, 0, 0, 0.01], "Si in a cycle": [0, 0, 0, 0, 0, 0, 0.01], "Sc from the precursor alone": [0, 0, 0, 0, 0, 0, 0], "at_400_°C_where_the_cycles_give_no_growth": {"left_on_each_nm2": {"Si*": 20, "ScBr3*": 2.5, "Br*": 0.08}, "most_limiting_step": "SiH4* → SiH3* + H*, in the dose and purge of SiH4. Its barrier on the bare face is 0.28 eV. Made ten times faster both ways, it raises the growth a few cycles later from 0.01 to 0.04, the most of 13 tried that pile up no residue. Over the last 20 of 200 more cycles the mean growth is 0.038 with that haste, and 0.01 without."}}, "r²SCAN+rVV10": {"°C": [100, 150, 200, 250, 300, 350, 400], "Sc in a cycle": [0, 0, 0, 0, 0, 0, 0], "Si in a cycle": [0, 0, 0, 0, 0, 0, 0], "Sc from the precursor alone": [0, 0, 0, 0, 0, 0, 0], "at_400_°C_where_the_cycles_give_no_growth": {"left_on_each_nm2": {"Si*": 20, "ScBr3*": 2.6}, "most_limiting_step": "SiH4* → SiH3* + H*, in the dose and purge of SiH4. Its barrier on the bare face is 0.33 eV. Made ten times faster both ways, it raises the growth a few cycles later from 0.0021 to 0.0077, the most of 13 tried that pile up no residue. Over the last 20 of 200 more cycles the mean growth is 0.0026 with that haste, and 0.0014 without."}}, "optB88-vdW": {"°C": [100, 150, 200, 250, 300, 350, 400], "Sc in a cycle": [0, 0, 0, 0, 0, 0, 0.0084], "Si in a cycle": [0, 0, 0, 0, 0, 0, 0.0084], "Sc from the precursor alone": [0, 0, 0, 0, 0, 0, 0], "at_400_°C_where_the_cycles_give_no_growth": {"left_on_each_nm2": {"Si*": 18, "ScBr3*": 2.5}, "most_limiting_step": "SiH4* → SiH3* + H*, in the dose and purge of SiH4. Its barrier on the bare face is 0.30 eV. Made ten times faster both ways, it raises the growth a few cycles later from 0.0084 to 0.037, the most of 13 tried that pile up no residue. Over the last 20 of 200 more cycles the mean growth is 0.036 with that haste, and 0.0084 without."}}, "RPBE": {"°C": [100, 150, 200, 250, 300, 350, 400], "Sc in a cycle": [0, 0, 0, 0, 0, 0, 0], "Si in a cycle": [0, 0, 0, 0, 0, 0, 0], "Sc from the precursor alone": [0, 0, 0, 0, 0.012, 0.026, 0.015], "at_400_°C_where_the_cycles_give_no_growth": {"left_on_each_nm2": {"Si*": 17, "Br*": 3.4}, "most_limiting_step": "SiH4* → SiH3* + H*, in the dose and purge of SiH4. Its barrier on the bare face is 0.31 eV. Made ten times faster both ways, it raises the growth a few cycles later from 0.0026 to 0.019, the most of 11 tried that pile up no residue. Over the last 20 of 200 more cycles the mean growth is 0.018 with that haste, and 0.0024 without."}}, "rev-vdW-DF2, if every adsorbate crowds every other": {"50 to 650 °C": "no growth of ScSi"}, "rev-vdW-DF2, if a metal atom can join or leave the film with one halogen, as at a kink": {"50 to 425 °C": "no growth of ScSi", "450 to 650 °C": "self-limited growth"}}, "one_simulated_cycle": {"about": "Cycle 23 of rev-vdW-DF2's simulation at 525 °C, on each nm². Only the largest amounts are given.", "doses": [{"dose": "ScBr3", "gases_given_off_less_taken_up": {"ScBr3(g)": -0.091, "[ScBr3]2(g)": -0.056}, "left_after_its_purge": {"Si*": 20, "Br*": 2.9, "ScBr3*": 0.83}, "change_in_solids": {}}, {"dose": "SiH4", "gases_given_off_less_taken_up": {"SiH4(g)": -0.6, "H2(g)": 0.53, "SiH3Br(g)": 0.45, "ScBr3(g)": 0.053}, "left_after_its_purge": {"Si*": 20, "Br*": 2.9, "ScBr3*": 0.63}, "change_in_solids": {"ScSi(s)": 0.14}}]}, "simulated_window_up_to_400_°C": {"rev-vdW-DF2": "none", "r²SCAN+rVV10": "none", "optB88-vdW": "none", "RPBE": "none", "agreement": "No functional has one.", "rev-vdW-DF2, if every adsorbate crowds every other": "none", "rev-vdW-DF2, if a metal atom can join or leave the film with one halogen, as at a kink": "none"}}